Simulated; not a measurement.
{"formula": "LuTaO4", "space_group": "C2/c", "property": "surface energy and band edges", "of": {"face": "(1 1 0)", "termination": "LuO, with O at 0.44 Å beneath it as cut"}, "method": {"name": "r²SCAN on a slab, with HSE06 for the band edges that are marked so", "program": "dft", "known_error": "In our tests on ten faces, ionisation energies were on average 0.4 eV off in HSE06 and 0.8 in r²SCAN, and up to 1.1 and 1.7 too low (MgO), and seven faces' affinities 0.3 and 0.4 eV off on average, and up to 0.9 and 1.2; the surface energy is untested."}, "notes": ["The band edges are the crystal's own, and leave out the face's states in the gap.", "The cut breaks 19.9 Lu–O (2.25 to 2.42 Å) bonds per nm², for the two new faces together.", "The slab is bare and stoichiometric. A learned potential (PET-OMat) chose its cut and starting positions, from which r²SCAN relaxed it, with its middle held. A reconstruction may have been missed.", "The values leave out spin–orbit coupling.", "The remaining notes are on the crystal's structure and ground state.", "In a wide-gap oxide of Ti, V, Nb, Ta, Mo or W, the gap in r²SCAN is typically 0 to 15% below the measured edge of absorption, by our tests."], "caution": "Some of these results are doubtful; see the notes after them.", "structure": {"cell": {"a": 6.918, "b": 10.831, "c": 5.025, "beta": 131.04}, "sites": [["Lu", "4e", 0, 0.1314, 0.25], ["Ta", "4e", 0, 0.6033, 0.25], ["O", "8f", 0.1612, 0.2887, 0.6608], ["O", "8f", 0.246, 0.4684, 0.2173]], "relaxed_in": "r²SCAN", "starting_structure": "a calculated one from the Materials Project", "slab": {"atoms": 60, "thickness_A": 23.5, "surface_cell": {"a": 5.03, "b": 6.43, "gamma": 69.3}}}, "values": {"surface_energy_J_per_m2": 1.24, "ionisation_energy_eV": 5.88, "electron_affinity_eV": 1.25, "ionisation_energy_hse06_eV": 6.58, "electron_affinity_hse06_eV": 0.82, "gap_at_face_eV": 4.48, "empty_surface_states_below_conduction_bottom_eV": 0.14, "tensile_surface_stress_averaged_over_directions_N_per_m": 1.4, "outer_atoms_move_out_from_slab_middle_A": {"Lu": -0.32, "O": 0.15}}, "ground_state": {"method": "r²SCAN", "program": "dft", "energy_above_hull_meV_per_atom": 0, "magnetic_order": "none"}, "notes_on_the_results": {"notes": ["The lowest of the face's empty states lies only 1.39 eV under the vacuum level, and so may reach well outside the face."]}, "run_times": {"this_property": ["The learned potential PET-OMat, first guess at the structure, which DFT may not use (12 atoms): 11 s on 4 vCPUs (Intel Xeon).", "The learned potential PET-OMat, screening and relaxations of candidate slabs, 3 runs (at most 128 atoms): from 81 s (1 face) to 7.4 min (14 faces) on 16 vCPUs (AMD EPYC), summing to 11 min.", "r²SCAN relaxation in a fixed cell, 6 runs (cell with vacuum): from 19 s (24 atoms, 16 k-points, 6 steps) to 41 s (60 atoms, 12 k-points, 7 steps) on 16 vCPUs, summing to 3.1 min.", "r²SCAN single point, 8 runs: from 10 s (12 atoms, 80 k-points) to 44 s (36 atoms, 16 k-points, cell with vacuum) on 4 vCPUs (AMD EPYC), summing to 2.5 min.", "r²SCAN single point, 4 runs (16 k-points, cell with vacuum): from 15 s (36 atoms) to 29 s (60 atoms) on 16 vCPUs, summing to 91 s.", "r²SCAN single point with band energies, 3 runs (16 k-points, cell with vacuum): from 31 s (36 atoms, bands at 38 k-points) to 57 s (60 atoms, bands at 29 k-points) on 16 vCPUs (AMD EPYC), summing to 2.3 min.", "r²SCAN single point with band energies, 2 runs (12 atoms, bands at 1 k-point): 6 s (45 k-points) and 7 s (48 k-points) on 4 vCPUs (AMD EPYC).", "HSE06 single point with band energies (12 atoms, 45 k-points, bands at 4 k-points): 10 s on 16 vCPUs (AMD EPYC).", "HSE06 single point, 3 runs (cell with vacuum): from 1.9 min (24 atoms, 9 k-points) to 6.0 min (36 atoms, 6 k-points) on 16 vCPUs (AMD EPYC), summing to 13 min.", "Together these used 8.5 vCPU-hours.", "These runs were for 3 cuts of its faces together."]}}